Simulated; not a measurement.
{"formula": "Ca3Fe2Si3O12", "space_group": "Ia-3d", "property": "relaxed structure and ground state", "method": {"name": "PBEsol", "program": "dft", "in_general": "The crystal is relaxed with density functional theory in a plane-wave PAW code, using PBEsol, a GGA functional, with spin. DFT starts from a learned potential's guess (PET-MAD or PET-OMat) where that lies near the starting structure, and from the starting structure too where the guess goes far. A few collinear magnetic orders are tried wherever a moment survives, and the relaxation keeps the starting symmetry unless such an order lowers it. All this is at 0 K, for perfectly ordered crystals, without zero-point energy, spin–orbit coupling, a Hubbard U or long-range dispersion forces."}, "values": {"volume_Å3_per_atom": 10.92, "density_g_per_cm3": 3.86, "formation_energy_eV_per_atom": -2.625, "band_gap_eV": 0.9, "least_direct_gap_eV": 0.92, "magnetic_order": "antiferromagnetic", "net_spin_moment_μB_per_formula_unit": 0.0, "largest_atomic_spin_moment_μB": 3.81}, "structure": {"cell": {"a": 12.043}, "sites": [["Ca", "24c", 0.125, 0, 0.25], ["Fe", "16a", 0, 0, 0], ["Si", "24d", 0.375, 0, 0.25], ["O", "96h", 0.0389, 0.0499, 0.6555]], "relaxed_in": "PBEsol", "starting_structure": "a measured one from the Crystallography Open Database", "before_relaxation": {"space_group": "Ia-3d", "cell": {"a": 12.064}, "sites": [["Ca", "24c", 0.125, 0, 0.25], ["Fe", "16a", 0, 0, 0], ["Si", "24d", 0.375, 0, 0.25], ["O", "96h", 0.0393, 0.0486, 0.6554]]}}, "measured": ["Measured at an unlisted temperature: a = 12.064 Å (Pilati et al., Acta Crystallographica B, 1996; COD 2101484). The relaxed volume is 0.5% smaller. In the measured cell, the relaxed fractional coordinates put every atom within 0.02 Å of its measured place."], "notes_on_the_results": {"notes": ["Relaxed Ca₃Fe₂Si₃O₁₂: space group Ia-3d, 80 atoms in the primitive cell, 10.92 Å³ per atom, 3.86 g/cm³", "Neighbours: Ca has 8 O (4 at 2.36 and 4 at 2.48 Å). Fe has 6 O at 2.02 Å [FeO₆ octahedron]. Si has 4 O at 1.65 Å [SiO₄ tetrahedron, angles 102 to 113°]. O has 1 Si at 1.65 Å, 1 Fe at 2.02 Å (Si–O–Fe 132°) and 2 Ca at 2.36 and 2.48 Å. The shortest Ca–Si distance is 3.01 Å, Ca–Fe 3.37 Å, Fe–Si 3.37 Å, Ca–Ca 3.69 Å and Si–Si 3.69 Å.", "Formation energy: −2.625 eV per atom, from fcc Ca (space group Fm-3m), hcp Fe (space group P6_3/mmc, antiferromagnetic in PBEsol, unlike the real metal; PBEsol puts this form 37 meV per atom lower than bcc Fe), Si (space group Fd-3m) and O₂ molecules.", "Magnetism: antiferromagnetic, with no net moment. Spins are opposed in half of the Fe–Fe pairs at 5.21 Å and in all at 6.02 Å. The spins form (111) layers 1.7 Å apart, two up and two down. The moments within atomic spheres, whose radii are about 0.4 of each atom's shortest bond and so grow with it, are Fe ±3.81, O ±0.09 μB.", "This is the lowest state found from 16 collinear starts. On the structure relaxed from parallel spins, rougher runs with fewer k-points give the states these energies in meV per Fe, by the share of Fe–Fe pairs that are opposed: this order (half at 5.21 Å and all at 6.02 Å), −31; half at 5.21 Å and 2/3 at 6.02 Å, −25; 5/8 at 5.21 Å and half at 6.02 Å, −25; all at 5.21 Å and none at 6.02 Å, −24; parallel, 0. With the full k-points, and relaxed only where that promised a gain, this state lies 31 meV per Fe below parallel spins. This order promised next to none, so its structure is the one to which the parallel start relaxed. The list leaves out further states, from −23 up.", "Band gap (PBEsol): 0.90 eV, indirect. The least direct gap is 0.92 eV. That is in the zone of the magnetic cell, which is twice as large as the crystal's primitive cell and folds its bands."]}, "run_times": {"this_calculation": ["The learned potential PET-OMat, first guess at the structure, which DFT may not use (80 atoms): 8 s on 4 vCPUs (Intel Xeon).", "PBEsol single point, 22 runs: from 11 s (80 atoms, 3×3×3 k-mesh, spin-polarised, light settings) to 2.0 min (160 atoms, 32 k-points, spin-polarised) on 16 vCPUs, summing to 14 min.", "PBEsol single point (80 atoms, 3×3×3 k-mesh, light settings): 17 s on 4 vCPUs (AMD EPYC).", "PBEsol relaxation, 3 runs (80 atoms): from 12 s (3×3×3 k-mesh, 6 steps) to 25 s (3×3×3 k-mesh, spin-polarised, 6 steps) on 16 vCPUs, summing to 56 s.", "PBEsol single point with band energies, 2 runs (160 atoms, 32 k-points, spin-polarised): 5.4 min (bands at 17 k-points) and 13 min (bands at 26 k-points) on 16 vCPUs (Intel Xeon).", "Together these used 8.8 vCPU-hours."]}}